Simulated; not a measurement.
{"material": "amorphous Nb₂O₅", "defect": "interstitial Cu", "method": "These results are calculated by density functional theory, in the hybrid HSE06 unless a key names another functional. The film is modelled by 6 periodic cells, with no surface, which were chosen from 8 for a low energy and a wide gap. First the learned potential PET-MAD-S 1.6 quenched them from the melt at about 60 K/ps, with springs to keep hot anions from pairing. r²SCAN then aged each by keeping whichever of over 100 local disturbances lowered it, and r²SCAN+rVV10 relaxed it to zero stress. Plain r²SCAN then relaxed its atoms once more. Each site is a random hollow of a cell. The film only relaxes about the defect, and isn't melted or annealed with it, so an impurity that was there during growth may be bonded otherwise. The search can move the defect by a bond or more, and to another place at each charge. Our plane-wave PAW DFT code relaxed each charge at fixed volume and spin, first in r²SCAN (500 eV) from distorted starts and from the neighbouring charges' structures, and then in HSE06 (450 eV) from the best of those, at Γ. Spin–orbit coupling and zero-point motion are left out. Charged cells have Kumagai and Oba's correction, and vertical levels that of Gake et al., both in our own code, with the film's dielectric constants from perturbation theory in r²SCAN, at Γ in one to three of its cells. A carrier that is trapped away from the defect gets a point charge of its own, even in a neutral cell. Where such a neutral has one pair and no spin, the defect's point charge is shifted by the dipole of the ions' moves. With a distant carrier the correction is rough, and can be off by more than the error stated below.", "known_error": "In our tests, mostly on vacancies, H and main-group guests in oxides and nitrides, a site's thermodynamic level in HSE06 moved by 0.05 eV in VASP at the same structures (root mean square), by 0.2 in a cell four times as large, and by 0.2 with 60% more starts, which moved a mean of six sites by 0.1. Most hardly moved, and a few by 1 eV or more. Those starts moved HSE06's vertical levels by 0.4 eV, and formation energies in both HSE06 and r²SCAN by 0.2, apart from two sites in Si₃N₄. Where we compared them, HSE06's gaps of such cells lay from about 1.5 eV under measured ones (SiO₂ and AlN) to about 1 over (Nb₂O₅), so whether a level near an edge is in a real film's gap isn't settled.", "check_against_measurements": "In HSE06, eleven vertical levels in amorphous oxides were 0.9 eV from measured absorption, photoemission and detrapping energies (root mean square), which misses our bar of 0.6, though an absorption also has the attraction that these leave out. The error in a change was 1.2 eV, against 2.1 for predicting none. HSE06's thermodynamic levels in two silicate glasses failed against redox potentials in melts: under 80% of pairs were in order, and changes were worse than predicting none. A melt compensates each charge and these cells don't, and the errors follow the defect's charge, by about 1 eV for each unit.", "warnings": ["Some of these results are doubtful; see the notes after them."], "definitions": "A level is the Fermi level at which two relaxed charges are equal in energy, whatever barrier lies between them. A vertical level keeps the atoms of its first charge, and has no attraction between electron and hole. Each method's edges are its own highest filled and lowest empty levels of the same cell with nothing added. They can be tail states, and they and the film's own traps can lie on the miscoordinated atoms that a fast quench leaves. U is the level at which a charge gains an electron less that at which it loses one. It is given only at sites where every carrier is on or beside the defect, and the spin on the Cu changes in both steps with no bond between anions made or broken, so its mean needn't be the difference of the mean levels. A carrier counts as spread if under about half of it lies in a sphere of 15 atoms' volume. So small a cell can't hold a shallow, hydrogen-like state. A state with no unpaired electron is spin-restricted. Some vertical levels' final states were also tried with two unpaired electrons, of parallel or opposed spins, and the lowest that is on or beside the defect counts. Each method has its own state of each charge, which is the lowest that it found before any correction, except that one with a spread carrier has to be 0.7 eV lower to count, and one with a carrier trapped elsewhere 0.5 eV. Charges that weren't tried can be lower, as the film itself can trap further carriers. A bond is any contact within 0.45 Å of the covalent radii's sum that no third atom bridges at over 80°. But two cations, or two anions, that have two N or O neighbours in common count as bonded only if they share a filled orbital near the gap. Formation energies have the Fermi level at the method's own valence edge, and exchange atoms with fcc Cu. They leave out what the glass itself gained, where undoing the defect shows a gain. If the Cu held all the change, its formal valence would be the charge. An atom's spin or share is that in its Voronoi cell. Where a state lists contacts between the film's cations, two that have an N or O neighbour in common appear only if they share a filled orbital near the gap. A real bond can be missing from that list.", "charges_tried": ["+3", "+2", "+1", "0", "−1"], "site": "6 of 6", "place_angstrom": [9.59, 8.11, 6.39], "the_host_cells_atoms_by_number_of_bonds_in_r2scan": {"Nb": {"5": 9, "6": 20, "7": 1}, "O": {"2": 53, "3": 22}}, "structure_before_relaxing_made_from_the_r2scan_host": {"lattice_angstrom": [[11.808, 0.078, 0.172], [0.081, 12.061, 0.189], [0.17, 0.193, 11.564]], "positions_angstrom": {"Nb1": [1.4, 2.1, 8.36], "Nb2": [10.5, 6.53, 1.92], "Nb3": [9.65, 1.28, 10.69], "Nb4": [4.35, 5.59, 1.29], "Nb5": [10.53, -0.18, 7.41], "Nb6": [2.66, 8.62, 11.53], "Nb7": [7.25, 11.59, 5.54], "Nb8": [3.78, 3.42, 11.04], "Nb9": [8.13, 6.07, 8.19], "Nb10": [0.38, 10.86, 0.09], "Nb11": [7.42, 11.78, 2.17], "Nb12": [10.66, 3.67, 7.76], "Nb13": [3.9, 12.07, 6.89], "Nb14": [3.47, 6.8, 9.14], "Nb15": [1.7, 10.19, 8.16], "Nb16": [0.68, 6.82, 7.58], "Nb17": [5.21, 10.24, 10.02], "Nb18": [7.76, 9.81, 8.14], "Nb19": [9.31, 5.23, 4.68], "Nb20": [3.85, 11.84, 0.8], "Nb21": [2.68, 10.87, 4.25], "Nb22": [6.18, 6.66, 3.49], "Nb23": [5.4, 8.5, 6.5], "Nb24": [10.26, 8.27, 10.38], "Nb25": [0.39, 8.08, 4.06], "Nb26": [10.78, 11.49, 3.69], "Nb27": [6.91, 3.83, 10.69], "Nb28": [8.99, 3.09, 1.9], "Nb29": [7.23, 8.33, 1.03], "Nb30": [9.76, 2.01, 5.07], "O31": [9.65, 0.31, 9.01], "O32": [8.76, 11.16, 7.08], "O33": [6.53, 8.37, 2.99], "O34": [4.56, 5.55, 3.13], "O35": [7.86, 4.0, 0.78], "O36": [9.3, 9.25, 8.92], "O37": [8.95, 4.15, 8.1], "O38": [3.13, 1.52, 7.48], "O39": [3.54, 11.09, 2.6], "O40": [8.52, 8.05, 11.17], "O41": [2.12, 8.45, 7.82], "O42": [8.92, 11.32, 3.78], "O43": [4.06, 8.52, 9.94], "O44": [11.63, 10.32, 7.73], "O45": [5.38, 2.93, 10.02], "O46": [1.07, 11.57, 3.88], "O47": [8.59, 12.14, 0.4], "O48": [10.52, 1.47, 3.41], "O49": [10.65, 0.1, 5.48], "O50": [1.2, 9.24, 1.0], "O51": [8.76, 3.35, 3.97], "O52": [7.39, 7.77, 7.79], "O53": [10.42, 3.85, 5.63], "O54": [1.55, 10.18, 10.07], "O55": [5.68, 9.51, 8.2], "O56": [1.85, -0.2, 0.31], "O57": [0.6, 7.28, 5.76], "O58": [7.88, 1.55, 2.22], "O59": [11.63, 7.89, 9.05], "O60": [11.06, 9.59, 4.28], "O61": [0.93, 3.16, 7.03], "O62": [9.0, 7.5, 2.02], "O63": [0.61, 0.41, 8.04], "O64": [2.15, 5.81, 8.1], "O65": [5.83, 7.07, 5.28], "O66": [11.31, 5.48, 7.65], "O67": [4.27, 9.58, 5.63], "O68": [11.33, 2.8, 9.3], "O69": [7.06, 9.7, 6.09], "O70": [6.43, 11.58, 3.91], "O71": [2.22, 11.02, 6.42], "O72": [6.16, 9.24, 11.4], "O73": [7.09, 10.8, 9.58], "O74": [10.04, 2.34, 0.6], "O75": [3.72, 12.33, 5.03], "O76": [10.76, 6.7, 0.09], "O77": [7.69, 5.64, 3.65], "O78": [3.58, 10.91, 8.48], "O79": [8.21, 2.59, 10.23], "O80": [10.92, 9.77, 11.18], "O81": [10.13, 4.73, 2.36], "O82": [9.44, 6.61, 9.2], "O83": [2.89, 4.44, 0.81], "O84": [3.63, 1.73, 0.57], "O85": [8.56, 5.84, 6.23], "O86": [6.29, 6.77, 12.87], "O87": [10.43, 6.61, 4.22], "O88": [5.85, 12.08, 6.72], "O89": [8.09, 1.23, 5.4], "O90": [7.86, 10.03, 1.57], "O91": [5.8, 11.97, 1.4], "O92": [12.19, 7.25, 2.57], "O93": [4.55, 7.18, 7.61], "O94": [3.89, 10.16, 11.7], "O95": [3.44, 7.24, 1.1], "O96": [5.35, 4.08, 0.52], "O97": [11.53, 12.59, 11.05], "O98": [1.99, 9.0, 4.07], "O99": [11.13, 11.21, 1.91], "O100": [4.16, 5.46, 10.14], "O101": [2.41, 2.93, 9.84], "O102": [6.97, 5.29, 9.54], "O103": [1.99, 7.28, 10.41], "O104": [4.86, 12.02, 10.57], "O105": [10.28, 1.85, 7.01], "Cu106": [9.59, 8.11, 6.39]}}, "gap_in_hse06_ev": 4.32, "gap_in_r2scan_ev": 3.23, "levels": [{"charges": "+3/+2", "above_valence_edge_in_hse06_ev": 1.06, "below_conduction_edge_in_hse06_ev": 3.26, "above_valence_edge_in_r2scan_ev": 0.8}, {"charges": "+2/+1", "above_valence_edge_in_hse06_ev": 3.05, "below_conduction_edge_in_hse06_ev": 1.27, "above_valence_edge_in_r2scan_ev": 2.16}, {"charges": "+1/0", "above_valence_edge_in_hse06_ev": 3.83, "below_conduction_edge_in_hse06_ev": 0.49, "above_valence_edge_in_r2scan_ev": 3.01, "notes_on_hse06": ["Here a carrier lies mainly on the film's atoms beyond the defect's first neighbours at charge 0, in a trap that the film has anyway or that the defect made."]}, {"charges": "0/−1", "above_valence_edge_in_hse06_ev": 3.94, "below_conduction_edge_in_hse06_ev": 0.37, "notes_on_hse06": ["Here a carrier lies mainly on the film's atoms beyond the defect's first neighbours at charge 0 and −1, in a trap that the film has anyway or that the defect made."]}], "vertical_levels": [{"from_charge": "+3", "to_charge": "+2", "above_valence_edge_in_hse06_ev": 2.19, "below_conduction_edge_in_hse06_ev": 2.13}, {"from_charge": "+2", "to_charge": "+3", "above_valence_edge_in_hse06_ev": -0.2, "below_conduction_edge_in_hse06_ev": 4.52, "notes_on_hse06": ["Here it lies within the valence band."]}, {"from_charge": "+2", "to_charge": "+1", "above_valence_edge_in_hse06_ev": 4.33, "below_conduction_edge_in_hse06_ev": -0.01, "notes_on_hse06": ["Here it lies within the conduction band."]}, {"from_charge": "+1", "to_charge": "+2", "above_valence_edge_in_hse06_ev": 1.56, "below_conduction_edge_in_hse06_ev": 2.76}], "u_by_charge_in_hse06_ev": {"+2": 1.99}, "states_in_hse06": [{"charge": "+3", "unpaired_electrons": 0, "carriers": "on or beside the defect", "lowest_of_the_charges_tried_at_fermi_levels": "below 1.06 eV", "formation_energy_in_r2scan_ev": -4.82, "correction_included_in_hse06_ev": 0.68, "bonds_of_the_added_Cu": "O at 1.78, O at 1.81, O at 1.82, O at 1.89 Å", "other_minima": [{"uncorrected_energy_over_this_in_hse06_ev": 0.4, "unpaired_electrons": 2}], "unpaired_electrons_tried_in_either_method": [0, 2], "starts": {"HSE06": 2, "r²SCAN": 13}, "largest_force_ev_per_angstrom": 0.033, "relaxed_positions_of_atoms_that_moved_over_0.15_angstrom": {"Nb2": [10.71, 6.55, 1.89], "Nb7": [7.2, 11.69, 5.73], "Nb21": [3.02, 10.72, 4.3], "Nb26": [11.27, 11.7, 3.71], "O36": [9.18, 9.25, 9.03], "O39": [3.63, 10.97, 2.63], "O40": [8.57, 7.96, 11.37], "O42": [9.22, 11.22, 3.44], "O46": [1.23, 11.46, 4.02], "O48": [10.78, 1.5, 3.46], "O51": [8.95, 3.36, 3.88], "O57": [0.46, 7.43, 5.8], "O60": [10.95, 9.49, 3.94], "O62": [9.42, 7.84, 2.24], "O67": [4.26, 9.47, 5.44], "O70": [6.7, 11.62, 3.99], "O75": [3.84, 12.22, 5.05], "O81": [10.13, 4.8, 2.14], "O87": [10.54, 6.49, 4.21], "O88": [5.8, 12.21, 6.83], "O90": [8.04, 9.94, 1.73], "O92": [12.39, 7.04, 2.63], "O96": [5.33, 4.16, 0.39], "O99": [11.41, 11.29, 1.93], "O100": [4.05, 5.39, 10.0], "Cu106": [9.41, 9.55, 2.85]}}, {"charge": "+2", "unpaired_electrons": 1, "carriers": "on or beside the defect", "lowest_of_the_charges_tried_at_fermi_levels": "above 1.06 eV and below 3.05 eV", "formation_energy_in_r2scan_ev": -4.02, "correction_included_in_hse06_ev": 0.41, "bonds_of_the_added_Cu": "O at 1.89, O at 1.90, O at 1.96, O at 2.02 Å", "atoms_with_most_spin": [{"atom": "Cu106", "spin": 0.72}], "other_minima": [{"uncorrected_energy_over_this_in_hse06_ev": 0.1, "unpaired_electrons": 1}], "unpaired_electrons_tried_in_either_method": [1], "starts": {"HSE06": 2, "r²SCAN": 16}, "largest_force_ev_per_angstrom": 0.022, "relaxed_positions_of_atoms_that_moved_over_0.15_angstrom": {"Nb2": [10.68, 6.5, 1.9], "Nb7": [7.22, 11.65, 5.71], "Nb21": [2.9, 10.76, 4.27], "Nb26": [11.12, 11.67, 3.69], "O36": [9.19, 9.24, 9.05], "O40": [8.55, 7.97, 11.34], "O42": [9.21, 11.23, 3.54], "O46": [1.17, 11.43, 4.02], "O48": [10.73, 1.5, 3.47], "O57": [0.51, 7.4, 5.8], "O60": [11.05, 9.45, 4.0], "O62": [9.35, 7.7, 2.21], "O70": [6.66, 11.58, 3.99], "O81": [10.13, 4.74, 2.2], "O87": [10.55, 6.47, 4.22], "O92": [12.36, 7.06, 2.6], "O99": [11.38, 11.3, 1.92], "O100": [4.08, 5.41, 10.01], "Cu106": [9.34, 9.45, 2.92]}}, {"charge": "+1", "unpaired_electrons": 0, "carriers": "on or beside the defect", "lowest_of_the_charges_tried_at_fermi_levels": "above 3.05 eV and below 3.83 eV", "formation_energy_in_r2scan_ev": -1.87, "correction_included_in_hse06_ev": 0.22, "bonds_of_the_added_Cu": "O at 1.92, O at 1.93, O at 2.15, O at 2.37 Å", "other_minima": [{"uncorrected_energy_over_this_in_hse06_ev": 0.9, "unpaired_electrons": 2, "carriers": "some trapped elsewhere in the film"}], "unpaired_electrons_tried_in_either_method": [0, 2], "starts": {"HSE06": 3, "r²SCAN": 16}, "largest_force_ev_per_angstrom": 0.027, "relaxed_positions_of_atoms_that_moved_over_0.15_angstrom": {"Nb1": [2.08, 2.16, 8.24], "Nb2": [10.83, 6.51, 1.92], "Nb3": [9.65, 1.49, 10.63], "Nb4": [4.25, 5.69, 1.31], "Nb5": [10.27, -0.18, 7.44], "Nb7": [7.43, 11.41, 5.34], "Nb8": [3.76, 3.45, 11.22], "Nb10": [0.2, 10.79, 0.12], "Nb11": [7.24, 12.03, 1.85], "Nb13": [4.11, 12.05, 6.7], "Nb15": [1.8, 10.38, 8.22], "Nb17": [5.06, 10.39, 9.92], "Nb18": [7.61, 9.73, 8.17], "Nb19": [9.47, 5.15, 4.67], "Nb20": [3.63, 11.84, 0.79], "Nb21": [2.79, 10.7, 4.27], "Nb22": [6.32, 6.6, 3.42], "Nb25": [0.62, 7.85, 4.11], "Nb26": [10.97, 11.33, 3.83], "Nb28": [8.85, 3.25, 1.87], "Nb29": [7.06, 8.44, 0.9], "O31": [9.53, 0.43, 9.04], "O32": [8.77, 10.98, 7.13], "O33": [6.99, 8.27, 2.98], "O35": [7.74, 4.16, 0.74], "O36": [8.96, 9.21, 9.23], "O37": [8.94, 4.19, 7.95], "O38": [3.6, 1.68, 7.16], "O40": [8.6, 7.93, 11.54], "O41": [1.94, 8.62, 7.87], "O42": [9.12, 10.91, 4.23], "O43": [3.96, 8.66, 9.86], "O44": [11.69, 10.71, 8.06], "O46": [1.12, 11.36, 3.95], "O47": [8.43, 12.36, 0.3], "O48": [10.58, 1.22, 3.47], "O49": [10.78, 0.06, 5.58], "O51": [8.93, 3.27, 3.93], "O56": [1.72, -0.23, 0.38], "O57": [0.79, 7.13, 5.84], "O58": [7.78, 1.69, 2.21], "O59": [11.44, 7.96, 8.96], "O60": [11.32, 9.35, 4.35], "O61": [0.87, 3.08, 7.29], "O62": [9.75, 7.82, 2.32], "O63": [1.38, 0.55, 8.5], "O66": [11.34, 5.45, 7.82], "O68": [10.76, 2.87, 9.53], "O70": [6.65, 11.57, 3.74], "O72": [6.18, 9.22, 11.13], "O73": [6.84, 10.96, 9.4], "O74": [9.93, 2.44, 0.68], "O75": [3.84, 12.24, 4.89], "O78": [3.74, 11.0, 8.41], "O79": [8.09, 2.71, 10.23], "O82": [9.31, 6.6, 9.28], "O84": [3.43, 1.77, 0.66], "O85": [8.7, 5.89, 6.13], "O86": [6.2, 6.93, 12.9], "O87": [10.75, 6.39, 4.29], "O88": [5.98, 11.98, 6.54], "O89": [8.24, 1.08, 5.38], "O90": [7.64, 10.19, 1.49], "O91": [5.6, 12.26, 1.28], "O92": [12.54, 6.98, 2.63], "O93": [4.43, 7.2, 7.51], "O96": [5.26, 4.2, 0.54], "O97": [11.36, 12.54, 11.17], "O98": [2.19, 8.83, 4.09], "O99": [11.1, 11.08, 2.01], "O100": [4.2, 5.69, 10.25], "O101": [2.54, 3.1, 9.83], "O102": [6.89, 5.26, 9.34], "O104": [4.59, 12.1, 10.56], "Cu106": [8.89, 9.25, 3.27]}}, {"charge": "0", "unpaired_electrons": 1, "carriers": "some trapped elsewhere in the film", "lowest_of_the_charges_tried_at_fermi_levels": "above 3.83 eV and below 3.94 eV", "formation_energy_in_r2scan_ev": 1.14, "correction_included_in_hse06_ev": 0.01, "bonds_of_the_added_Cu": "O at 1.91, O at 1.92, O at 2.21, O at 2.35 Å", "atoms_with_most_spin": [{"atom": "Nb7", "spin": 0.67, "from_the_added_atom_angstrom": 3.3, "bonds": "O at 1.82, O at 2.04, O at 2.04, O at 2.06, O at 2.12, O at 2.24 Å"}], "other_minima": [{"uncorrected_energy_over_this_in_hse06_ev": 0.17, "unpaired_electrons": 1}, {"uncorrected_energy_over_this_in_hse06_ev": 0.62, "unpaired_electrons": 1, "carriers": "on or beside the defect"}], "unpaired_electrons_tried_in_either_method": [1], "starts": {"HSE06": 5, "r²SCAN": 19}, "largest_force_ev_per_angstrom": 0.033, "relaxed_positions_of_atoms_that_moved_over_0.15_angstrom": {"Nb1": [2.07, 2.13, 8.27], "Nb2": [10.79, 6.57, 1.92], "Nb3": [9.64, 1.47, 10.63], "Nb4": [4.24, 5.71, 1.18], "Nb5": [10.26, -0.18, 7.42], "Nb6": [2.53, 8.71, 11.47], "Nb7": [7.43, 11.45, 5.34], "Nb8": [3.76, 3.33, 11.3], "Nb10": [0.17, 10.78, 0.09], "Nb11": [7.22, 12.04, 1.86], "Nb13": [4.12, 12.04, 6.73], "Nb14": [3.54, 6.93, 9.16], "Nb15": [1.77, 10.37, 8.2], "Nb17": [5.04, 10.4, 9.93], "Nb18": [7.56, 9.75, 8.16], "Nb20": [3.6, 11.76, 0.85], "Nb21": [2.76, 10.7, 4.31], "Nb22": [6.25, 6.58, 3.38], "Nb25": [0.6, 7.85, 4.16], "Nb26": [10.94, 11.34, 3.8], "Nb28": [8.82, 3.29, 1.82], "Nb29": [7.04, 8.44, 0.89], "O31": [9.52, 0.44, 9.03], "O32": [8.73, 11.0, 7.11], "O33": [6.92, 8.26, 2.95], "O35": [7.73, 4.22, 0.67], "O36": [8.95, 9.22, 9.19], "O38": [3.59, 1.69, 7.21], "O40": [8.58, 7.95, 11.52], "O41": [1.95, 8.6, 7.86], "O42": [9.12, 10.96, 4.17], "O43": [3.9, 8.71, 9.84], "O44": [11.65, 10.68, 8.05], "O45": [5.26, 2.94, 10.12], "O46": [1.12, 11.36, 3.94], "O47": [8.5, 12.34, 0.35], "O48": [10.6, 1.21, 3.45], "O49": [10.77, 0.04, 5.57], "O50": [1.04, 9.16, 0.98], "O51": [8.99, 3.29, 3.87], "O56": [1.7, -0.27, 0.41], "O57": [0.77, 7.09, 5.88], "O58": [7.71, 1.76, 2.14], "O59": [11.44, 7.96, 8.96], "O60": [11.31, 9.35, 4.38], "O61": [0.9, 3.09, 7.32], "O62": [9.67, 7.84, 2.32], "O63": [1.35, 0.53, 8.48], "O64": [2.22, 5.86, 8.23], "O65": [5.74, 7.11, 5.09], "O66": [11.39, 5.43, 7.89], "O68": [10.76, 2.87, 9.54], "O70": [6.64, 11.64, 3.71], "O72": [6.15, 9.21, 11.12], "O73": [6.81, 10.99, 9.41], "O74": [9.91, 2.47, 0.66], "O75": [3.8, 12.24, 4.92], "O78": [3.7, 11.0, 8.41], "O79": [8.04, 2.66, 10.24], "O81": [10.02, 4.88, 2.27], "O82": [9.29, 6.61, 9.28], "O84": [3.41, 1.7, 0.79], "O86": [6.2, 6.92, 12.84], "O87": [10.69, 6.41, 4.3], "O88": [5.93, 11.98, 6.62], "O89": [8.27, 1.19, 5.39], "O90": [7.61, 10.19, 1.48], "O91": [5.6, 12.23, 1.23], "O92": [12.5, 7.01, 2.67], "O97": [11.38, 12.57, 11.15], "O98": [2.18, 8.82, 4.15], "O99": [11.08, 11.05, 1.98], "O100": [4.35, 5.91, 10.39], "O101": [2.52, 3.03, 9.9], "O102": [6.87, 5.22, 9.31], "O104": [4.53, 12.09, 10.58], "Cu106": [8.85, 9.29, 3.26]}}, {"charge": "−1", "unpaired_electrons": 2, "carriers": "some trapped elsewhere in the film", "lowest_of_the_charges_tried_at_fermi_levels": "above 3.94 eV", "correction_included_in_hse06_ev": -0.2, "bonds_of_the_added_Cu": "O at 1.91, O at 1.92, O at 2.25, O at 2.33 Å", "atoms_with_most_spin": [{"atom": "Nb7", "spin": 0.67, "from_the_added_atom_angstrom": 3.3, "bonds": "O at 1.82, O at 2.03, O at 2.06, O at 2.06, O at 2.08, O at 2.26 Å"}, {"atom": "Nb10", "spin": 0.51, "from_the_added_atom_angstrom": 4.6, "bonds": "O at 1.86, O at 2.00, O at 2.00, O at 2.03, O at 2.04, O at 2.10 Å"}, {"atom": "Nb26", "spin": 0.14, "from_the_added_atom_angstrom": 3.0, "bonds": "O at 1.81, O at 1.93, O at 1.99, O at 2.02, O at 2.11, O at 2.12 Å"}], "other_minima": [{"uncorrected_energy_over_this_in_hse06_ev": 0.07, "unpaired_electrons": 2, "carriers": "some away from the defect"}, {"uncorrected_energy_over_this_in_hse06_ev": 0.16, "unpaired_electrons": 0}, {"uncorrected_energy_over_this_in_hse06_ev": 0.2, "unpaired_electrons": 0, "carriers": "some spread over the cell"}], "unpaired_electrons_tried_in_either_method": [0, 2], "starts": {"HSE06": 6, "r²SCAN": 23}, "largest_force_ev_per_angstrom": 0.032, "relaxed_positions_of_atoms_that_moved_over_0.15_angstrom": {"Nb1": [2.08, 2.13, 8.27], "Nb2": [10.78, 6.57, 1.92], "Nb3": [9.68, 1.47, 10.64], "Nb4": [4.24, 5.71, 1.18], "Nb5": [10.26, -0.17, 7.42], "Nb6": [2.55, 8.71, 11.46], "Nb7": [7.44, 11.46, 5.31], "Nb8": [3.78, 3.34, 11.3], "Nb10": [0.2, 10.81, 0.07], "Nb11": [7.25, 12.03, 1.88], "Nb13": [4.12, 12.06, 6.71], "Nb14": [3.54, 6.94, 9.16], "Nb15": [1.79, 10.36, 8.19], "Nb17": [5.05, 10.42, 9.92], "Nb18": [7.57, 9.75, 8.14], "Nb19": [9.44, 5.16, 4.65], "Nb20": [3.61, 11.77, 0.87], "Nb21": [2.75, 10.7, 4.33], "Nb22": [6.25, 6.59, 3.38], "Nb25": [0.57, 7.87, 4.15], "Nb26": [10.94, 11.36, 3.78], "Nb28": [8.81, 3.29, 1.84], "Nb29": [7.05, 8.44, 0.89], "O31": [9.52, 0.45, 9.03], "O32": [8.74, 11.01, 7.11], "O33": [6.88, 8.28, 2.95], "O35": [7.74, 4.23, 0.69], "O36": [8.96, 9.21, 9.17], "O37": [8.94, 4.18, 7.93], "O38": [3.6, 1.71, 7.2], "O40": [8.56, 7.93, 11.5], "O41": [1.98, 8.59, 7.85], "O42": [9.08, 11.01, 4.12], "O43": [3.92, 8.71, 9.84], "O44": [11.67, 10.7, 8.04], "O46": [1.13, 11.37, 3.91], "O47": [8.52, 12.34, 0.36], "O48": [10.61, 1.27, 3.47], "O49": [10.76, 0.06, 5.58], "O50": [1.06, 9.19, 0.96], "O51": [8.94, 3.3, 3.89], "O56": [1.75, -0.23, 0.41], "O57": [0.76, 7.11, 5.87], "O58": [7.71, 1.76, 2.15], "O59": [11.46, 7.95, 8.96], "O60": [11.29, 9.37, 4.38], "O61": [0.9, 3.09, 7.32], "O62": [9.63, 7.83, 2.32], "O63": [1.37, 0.53, 8.48], "O64": [2.23, 5.86, 8.23], "O65": [5.75, 7.09, 5.1], "O66": [11.39, 5.43, 7.87], "O68": [10.75, 2.91, 9.55], "O70": [6.59, 11.64, 3.71], "O72": [6.16, 9.24, 11.13], "O73": [6.84, 10.99, 9.4], "O74": [9.92, 2.49, 0.68], "O75": [3.82, 12.25, 4.9], "O78": [3.71, 10.99, 8.38], "O79": [8.05, 2.68, 10.25], "O81": [10.03, 4.87, 2.32], "O84": [3.47, 1.72, 0.8], "O86": [6.19, 6.92, 12.83], "O87": [10.69, 6.43, 4.31], "O88": [5.94, 11.99, 6.62], "O89": [8.25, 1.2, 5.41], "O90": [7.64, 10.18, 1.48], "O91": [5.65, 12.22, 1.2], "O92": [12.48, 7.04, 2.66], "O97": [11.4, 12.63, 11.15], "O98": [2.16, 8.82, 4.15], "O100": [4.35, 5.9, 10.39], "O101": [2.53, 3.02, 9.91], "O102": [6.88, 5.23, 9.32], "O104": [4.55, 12.09, 10.54], "Cu106": [8.86, 9.3, 3.26]}}], "notes_on_the_results": {"warnings": ["A later check found that this learned potential's quench tends to leave Nb₂O₅ too open. We haven't tested how that affects the defects."]}}